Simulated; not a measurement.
{"formula": "Ta2C", "space_group": "P-3m1", "property": "relaxed structure and ground state", "method": {"name": "rev-vdW-DF2", "program": "VASP 6.6.1", "in_general": "The crystal is relaxed with density functional theory in VASP, a plane-wave PAW code, using rev-vdW-DF2, a nonlocal van der Waals functional, with spin. DFT starts from a learned potential's guess (PET-MAD or PET-OMat) where that lies near the starting structure, and from the starting structure too where the guess goes far. A few collinear magnetic orders are tried wherever a moment survives, and the relaxation keeps the starting symmetry unless such an order lowers it. All this is at 0 K, for perfectly ordered crystals, without zero-point energy, spin–orbit coupling or a Hubbard U. VASP gives the energies, forces and stresses, and our own optimiser moves the atoms and the cell, with the stress corrected for the finite cutoff."}, "structure": {"cell": {"a": 3.109, "c": 4.941}, "sites": [["Ta", "2d", "1/3", "2/3", 0.2542], ["C", "1a", 0, 0, 0]], "relaxed_in": "rev-vdW-DF2", "starting_structure": "a measured one from the Crystallography Open Database", "before_relaxation": {"space_group": "P-3m1", "cell": {"a": 3.106, "c": 4.946}, "sites": [["Ta", "2d", "1/3", "2/3", 0.252], ["C", "1a", 0, 0, 0]]}}, "values": {"volume_Å3_per_atom": 13.79, "density_g_per_cm3": 15.01, "formation_energy_eV_per_atom": -0.643, "band_gap_eV": 0.0, "magnetic_order": "none"}, "measured": ["Measured at an unlisted temperature: a = 3.106 Å and c = 4.946 Å (Zeitschrift für Kristallographie - New Crystal Structures 216, 329, 2001; COD 8101059). The relaxed volume is 0.1% larger. In the measured cell, the relaxed fractional coordinates put every atom within 0.02 Å of its measured place."], "notes_on_the_results": {"notes": ["Relaxed Ta₂C: space group P-3m1, 3 atoms in the primitive cell, 13.79 Å³ per atom, 15.01 g/cm³", "Neighbours: Ta has 3 C at 2.19 Å and 12 Ta (3 at 3.02, 3 at 3.09 and 6 at 3.11 Å). C has 6 Ta at 2.19 Å [CTa₆ octahedron].", "Formation energy: −0.643 eV per atom, from bcc Ta (space group Im-3m) and graphite (space group P6_3/mmc).", "Magnetism: no moments. No lower state came from starting with parallel spins.", "Band gap (rev-vdW-DF2): none, so it is a metal. Its electrons could fill whole bands, but these overlap the next by at least 0.78 eV. The density of states at the Fermi level, averaged over about 0.1 eV, is 0.22 per eV per atom."]}, "run_times": {"this_calculation": ["VASP, rev-vdW-DF2 single point, 3 runs (3 atoms, light settings): from 16 s (144 k-points, spin-polarised) to 37 s (700 k-points, spin-polarised) on 16 vCPUs (Intel Xeon), summing to 75 s.", "The learned potential PET-OMat, finite-difference Hessian to precondition DFT's relaxation, 2 runs (3 atoms): 7 to 10 s each on 4 vCPUs (AMD EPYC).", "VASP, rev-vdW-DF2 relaxation, 2 runs (3 atoms): 55 s (450 k-points, 4 steps) and 2.2 min (3,179 k-points, 3 steps) on 16 vCPUs (AMD EPYC).", "VASP, rev-vdW-DF2 single point with band energies (3 atoms, 1,352 k-points, bands at 349 k-points): 47 s on 16 vCPUs (AMD EPYC).", "Together these used 84 vCPU-minutes."]}}